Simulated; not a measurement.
{"material": "amorphous Si₇₄C₁₅N₁₁ at 2.215 g/cm³", "family": "covalent amorphous films", "design": {"base": "Si", "second": "N", "second_percent": 11, "third": "C", "third_percent": 15, "fourth": null, "fourth_percent": 0, "packing": 89}, "nominal_atomic_percent": {"C": 15.0, "N": 11.0, "Si": 74.0}, "method": "One cell of this glass, which learned potentials quenched from the melt and DFT then relaxed. One cell's values scatter about the glass's. Springs hindered gas molecules from forming while it was hot, and where there is Si they also hinder any O from bonding to C or H. The density is an input. So fast a quench leaves far more dangling bonds than a real film has, and the composition may really crystallise or unmix. VASP then calculated the cells in r²SCAN+rVV10 at one k-point, without spin. A cell counts as relaxed if no force is over 0.15 eV/Å. A learned potential proposes how the ions follow a strain or a field, and directions in which it slides are pinned. That can leave one cell's modulus a fifth too high. The moduli are Voigt's averages, an upper bound. Neighbours are counted within 0.4 Å of the sum of their covalent radii but not across four-membered rings, and their means are over the atoms other than hydrogen. The mean bond length averages each kind of bond's median, and leaves out bonds to hydrogen. The formation energy is from the elements' crystals and molecules, whose runs had their own cutoff and k-meshes, with no correction. The electrons' responses are plain r²SCAN's. The spectrum is of independent electrons on a finer mesh, with the empty bands raised by HSE06's shift. The index is at 633 nm, from ε∞ in a finite field, with that spectrum's dispersion. A defect's absorption can pull a cell's index below √ε∞.", "check_against_measurements": {"summary": "Against measurements on deposited films, at their measured densities, this method's mean error, and its root-mean-square error in a change, were: Young's modulus 15% high and 31% (9 cases, and 4 with no value); index 31% high and 76% (10 cases, and 7 with no value); dielectric constant κ 4% low and 23% (13 cases, and 1 with no value). Over amorphous materials of all sorts, they were 1% high and 2% for 50 bond lengths, and 1% high and 13% for 53 coordination numbers. The index did no better than predicting no change. No formation energy or thermal conductivity was compared.", "properties": {"Young's modulus": {"bar": "missed, with an error in a change of 31%, against a bar of 22% and 143% for predicting no change", "least_change_taken_as_resolved": "37%"}, "dielectric constant κ": {"bar": "missed, with an error in a change of 23%, against a bar of 15% and 40% for predicting no change", "least_change_taken_as_resolved": "27%"}, "mean bond length": {"bar": "missed, with an error in a change of 2.7% among films, against a bar of 2% and 22% for predicting no change", "least_change_taken_as_resolved": "4%"}, "mean coordination number": {"bar": "missed, with an error in a change of 13% (15% among films), against a bar of 10% and 69% for predicting no change", "least_change_taken_as_resolved": "17%"}}, "failed": {"refractive index": "an error in a change of 76%, against a bar of 3.5% and 18% for predicting no change"}}, "atoms_in_the_cell": {"C": 15, "N": 10, "Si": 73}, "density_g_per_cm3": 2.215, "youngs_modulus_gpa": 114.862, "mean_coordination": 3.755, "mean_bond_length_angstrom": 2.139, "formation_energy_ev_per_atom": 0.139, "pressure_gpa": -4.539, "bulk_modulus_gpa": 60.155, "shear_modulus_gpa": 48.598, "failures": [], "structure_from_the_learned_potential": {"cubic_cell_side_angstrom": 12.113, "positions_angstrom": {"C": [[10.909, 9.624, 8.928], [11.74, 8.299, 1.698], [0.415, 2.338, 10.222], [10.72, 8.726, 4.577], [10.484, 0.739, 8.618], [9.75, 11.95, 4.496], [8.646, 10.936, 7.306], [2.053, 10.293, 0.809], [1.015, 2.512, 2.748], [2.363, 7.456, 0.733], [4.387, 6.613, 2.705], [11.723, 11.001, 6.541], [0.535, 10.463, 3.711], [10.315, 10.549, 11.954], [1.658, 7.555, 3.858]], "N": [[0.086, 3.665, 0.455], [3.124, 11.399, 10.084], [1.737, 5.025, 2.376], [9.064, 9.44, 2.314], [2.042, 1.026, 0.045], [1.445, 0.612, 8.028], [0.442, 11.583, 10.464], [0.433, 8.837, 11.098], [9.714, 7.445, 0.431], [10.89, 5.232, 2.228]], "Si": [[2.2, 10.87, 4.693], [6.685, 1.347, 6.093], [1.045, 0.133, 6.367], [9.551, 3.198, 10.637], [8.68, 11.104, 11.037], [3.04, 8.683, 4.6], [2.222, 2.222, 10.828], [8.701, 2.584, 3.316], [10.408, 7.703, 9.286], [6.562, 3.0, 4.403], [1.961, 11.541, 11.418], [6.09, 6.995, 1.934], [7.434, 6.441, 7.097], [0.514, 2.151, 4.633], [7.714, 10.609, 8.771], [4.168, 7.248, 6.015], [0.222, 4.153, 2.097], [4.736, 5.72, 4.333], [4.675, 8.582, 2.895], [7.153, 9.721, 4.608], [6.702, 4.637, 8.506], [1.035, 1.061, 1.531], [11.113, 4.306, 7.432], [2.506, 6.604, 2.4], [8.177, 4.637, 11.821], [6.667, 1.639, 9.471], [0.144, 8.646, 3.431], [10.277, 1.645, 4.946], [0.629, 4.258, 5.745], [6.049, 3.817, 10.695], [1.103, 6.532, 5.396], [7.678, 10.538, 2.353], [8.183, 11.563, 5.653], [0.15, 0.774, 9.286], [7.98, 6.361, 3.241], [2.973, 0.702, 8.995], [3.747, 9.875, 9.432], [11.573, 10.168, 10.572], [10.133, 9.049, 1.033], [1.661, 11.218, 2.441], [3.502, 9.004, 0.889], [1.019, 8.722, 0.574], [6.837, 10.301, 0.144], [4.234, 3.467, 4.144], [5.529, 10.303, 7.988], [8.782, 6.916, 11.157], [11.631, 3.932, 9.668], [4.985, 9.194, 11.272], [2.095, 8.455, 8.329], [6.952, 5.291, 5.057], [2.719, 3.556, 2.337], [7.747, 2.738, 7.666], [8.99, 1.048, 9.879], [9.837, 6.417, 7.38], [10.043, 2.16, 7.303], [9.173, 0.305, 2.691], [11.099, 6.591, 1.067], [2.529, 6.347, 7.343], [6.744, 7.881, 11.909], [10.345, 11.129, 7.838], [5.169, 0.572, 7.841], [2.256, 6.142, 11.462], [9.182, 4.65, 2.118], [3.569, 4.047, 11.737], [0.082, 9.384, 7.5], [11.109, 10.63, 4.803], [11.384, 2.329, 11.767], [11.273, 7.718, 6.062], [0.747, 7.518, 9.992], [10.834, 0.159, 0.867], [9.032, 8.488, 3.797], [6.116, 8.486, 6.468], [0.122, 5.171, 11.587]]}}, "structure_relaxed_by_dft": {"cubic_cell_side_angstrom": 12.113, "positions_angstrom": {"C": [[10.901, 9.608, 8.935], [11.75, 8.307, 1.707], [0.393, 2.353, 10.217], [10.716, 8.721, 4.587], [10.501, 0.729, 8.64], [9.729, 11.953, 4.488], [8.622, 10.965, 7.318], [2.057, 10.302, 0.8], [0.987, 2.528, 2.707], [2.365, 7.452, 0.71], [4.385, 6.608, 2.691], [11.718, 10.985, 6.54], [0.525, 10.477, 3.7], [10.323, 10.564, 11.978], [1.677, 7.563, 3.858]], "N": [[11.976, 3.659, 0.451], [3.1, 11.387, 10.06], [1.685, 5.04, 2.323], [9.059, 9.45, 2.323], [2.047, 1.033, 0.028], [1.445, 0.613, 8.017], [0.435, 11.6, 10.473], [0.418, 8.848, 11.107], [9.728, 7.46, 0.439], [10.881, 5.262, 2.276]], "Si": [[2.182, 10.889, 4.672], [6.615, 1.272, 6.001], [1.024, 0.132, 6.364], [9.333, 3.421, 10.279], [8.695, 11.086, 11.056], [3.061, 8.708, 4.594], [2.216, 2.226, 10.807], [8.677, 2.605, 3.348], [10.418, 7.679, 9.277], [6.495, 3.003, 4.42], [1.959, 11.535, 11.411], [6.104, 7.038, 1.961], [7.507, 6.39, 7.135], [0.495, 2.162, 4.604], [7.71, 10.624, 8.797], [4.176, 7.293, 6.024], [0.174, 4.162, 2.081], [4.713, 5.754, 4.347], [4.653, 8.598, 2.865], [7.154, 9.674, 4.613], [7.375, 4.509, 8.773], [1.016, 1.07, 1.496], [11.149, 4.284, 7.414], [2.503, 6.608, 2.381], [8.237, 4.624, 11.93], [6.714, 1.551, 9.516], [0.146, 8.648, 3.44], [10.262, 1.648, 4.938], [0.701, 4.257, 5.724], [6.151, 3.754, 10.769], [1.16, 6.548, 5.417], [7.673, 10.553, 2.358], [8.159, 11.518, 5.626], [0.157, 0.774, 9.282], [7.976, 6.353, 3.295], [2.969, 0.702, 8.977], [3.721, 9.859, 9.415], [11.569, 10.181, 10.582], [10.143, 9.065, 1.052], [1.668, 11.232, 2.428], [3.506, 9.0, 0.863], [1.02, 8.728, 0.575], [6.804, 10.349, 0.151], [4.127, 3.498, 4.197], [5.538, 10.288, 8.019], [8.792, 6.939, 11.174], [11.628, 3.962, 9.657], [4.988, 9.207, 11.25], [2.09, 8.424, 8.313], [6.906, 5.28, 5.102], [2.699, 3.588, 2.31], [7.77, 2.523, 7.599], [9.048, 1.031, 9.937], [9.884, 6.403, 7.353], [10.064, 2.122, 7.297], [9.117, 0.339, 2.689], [11.102, 6.614, 1.094], [2.579, 6.296, 7.353], [6.76, 7.927, 11.919], [10.334, 11.126, 7.841], [5.182, 0.571, 7.837], [2.202, 6.138, 11.448], [9.178, 4.659, 2.165], [3.547, 4.043, 11.72], [0.098, 9.38, 7.503], [11.092, 10.632, 4.792], [11.344, 2.295, 11.709], [11.307, 7.711, 6.059], [0.74, 7.548, 9.979], [10.77, 0.183, 0.843], [9.024, 8.479, 3.803], [6.143, 8.474, 6.508], [0.101, 5.165, 11.586]]}}, "run_times": ["melt and quenches on learned NEPs in LAMMPS, and an anneal on PET-MAD-S 1.6, 6 runs (97 to 102 atoms): 2,534 to 4,554 s each on 4 vCPUs (AMD EPYC, Intel Xeon).", "r²SCAN+rVV10 relaxation in VASP, 6 runs (97 to 102 atoms): 414 to 986 s each on 16 vCPUs (AMD EPYC, Intel Xeon).", "r²SCAN response to a field in VASP, 3 runs (97 to 102 atoms): 2,167 to 5,513 s each on 16 vCPUs (AMD EPYC).", "r²SCAN+rVV10 force constants in VASP, 3 runs (97 to 102 atoms): 904 to 1,134 s each on 16 vCPUs (AMD EPYC).", "r²SCAN+rVV10 elastic constants in VASP, 6 runs (97 to 102 atoms): 1,352 to 2,357 s each on 16 vCPUs (AMD EPYC).", "HSE06 levels in VASP, 4 runs (97 to 102 atoms): 128 to 180 s each on 16 vCPUs (AMD EPYC).", "r²SCAN optical spectrum in VASP, 4 runs (97 to 102 atoms): 692 to 898 s each on 16 vCPUs (AMD EPYC).", "r²SCAN response to a field in VASP, with no result: 141 s on 16 vCPUs (AMD EPYC).", "a step, with no result: 14,035 s on 16 vCPUs (AMD EPYC)."]}